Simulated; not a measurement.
{"formula": "Cs5P5Se12", "space_group": "P-4", "property": "relaxed structure and ground state", "method": {"name": "r²SCAN+D4", "program": "dft", "in_general": "The crystal is relaxed with density functional theory in a plane-wave PAW code, using r²SCAN+D4, with spin. That is r²SCAN, a meta-GGA functional, with the D4 correction for dispersion forces. DFT starts from a learned potential's guess (PET-MAD or PET-OMat) where that lies near the starting structure, and from the starting structure too where the guess goes far. A few collinear magnetic orders are tried wherever a moment survives, and the relaxation keeps the starting symmetry unless such an order lowers it. All this is at 0 K, for perfectly ordered crystals, without zero-point energy, spin–orbit coupling or a Hubbard U. D4 adds an attraction between pairs of atoms, whose strength goes by their elements, their numbers of neighbours and their estimated charges, and a term for triples. For many elements the pairs' strength can change abruptly with the number of neighbours, which put steps of up to 40 meV per atom in the energies of their measured crystals as we scaled the cells. Such steps turned up with Be, Na, Mg, K, Ca, Cr, Mn, Fe, Co, Ni, Rb, Sr, Tc, Ru, Pd, In, Sn, Cs, Ba, Eu, Re, Os, Tl and Pb, though seldom with some of them. Smaller ones, of up to about 7 meV per atom, also turned up with some of the other elements, most often Mo and W."}, "notes": ["The dispersion term of r²SCAN+D4 can change abruptly with an atom's number of neighbours. As we scaled measured crystals' cells, this put steps of up to 5 meV per atom in the energies of some with Cs. We didn't check this crystal or its elements' references for such a step. One could make its cell and energy wrong."], "values": {"volume_Å3_per_atom": 33.74, "density_g_per_cm3": 3.95, "formation_energy_eV_per_atom": -0.73, "band_gap_eV": 1.77, "least_direct_gap_eV": 1.93, "magnetic_order": "none"}, "structure": {"cell": {"a": 14.006, "c": 7.569}, "sites": [["Cs", "2e", 0, 0, 0.2477], ["Cs", "4h", 0.0343, 0.323, 0.2538], ["Cs", "4h", 0.3114, 0.3454, 0.7271], ["P", "2g", 0, 0.5, 0.7538], ["P", "4h", 0.1121, 0.7437, 0.7465], ["P", "4h", 0.1999, 0.6069, 0.7317], ["Se", "4h", 0.0348, 0.3149, 0.7474], ["Se", "4h", 0.128, 0.521, 0.9534], ["Se", "4h", 0.1471, 0.8226, 0.509], ["Se", "4h", 0.149, 0.8148, 0.9907], ["Se", "4h", 0.1636, 0.5356, 0.4874], ["Se", "4h", 0.3473, 0.6286, 0.7858]], "relaxed_in": "r²SCAN+D4", "starting_structure": "a measured one from the Crystallography Open Database", "before_relaxation": {"space_group": "P-4", "cell": {"a": 13.968, "c": 7.546}, "sites": [["Cs", "2e", 0, 0, 0.2477], ["Cs", "4h", 0.0355, 0.324, 0.2544], ["Cs", "4h", 0.3124, 0.3453, 0.7288], ["P", "2g", 0, 0.5, 0.754], ["P", "4h", 0.1125, 0.7436, 0.7463], ["P", "4h", 0.1994, 0.6076, 0.7322], ["Se", "4h", 0.0355, 0.3129, 0.7479], ["Se", "4h", 0.1275, 0.5222, 0.9526], ["Se", "4h", 0.1473, 0.822, 0.5089], ["Se", "4h", 0.1492, 0.8144, 0.991], ["Se", "4h", 0.1651, 0.5356, 0.4867], ["Se", "4h", 0.3466, 0.6302, 0.7868]]}}, "measured": ["Measured at 292 K: a = 13.968 Å and c = 7.546 Å (Chung et al., Chemical Communications, 2007; COD 7102351). The relaxed volume is 0.8% larger. In the measured cell, the relaxed fractional coordinates put every atom within 0.03 Å of its measured place."], "notes_on_the_results": {"notes": ["Relaxed Cs₅P₅Se₁₂: space group P-4, 44 atoms in the primitive cell, 33.74 Å³ per atom, 3.95 g/cm³", "Neighbours: Cs1 has 8 Se (2 at 3.72, 4 at 3.79 and 2 at 3.86 Å), 2 Cs at 3.75 and 3.82 Å and 2 P at 3.92 Å [2 more Se at 4.44 Å]. Cs2 has 10 Se at 3.65 to 3.91 Å. Cs3 has 9 Se at 3.70 to 4.02 Å [1 more Se at 4.54 Å]. P1 has 4 Se (2 at 2.36 and 2 at 2.64 Å). P2 has 3 Se (1 at 2.16, 1 at 2.17 and 1 at 2.22 Å), 1 P at 2.28 Å and 1 Cs at 3.92 Å. P3 has 3 Se (1 at 2.13, 1 at 2.16 and 1 at 2.30 Å) and 1 P at 2.28 Å. Se1 has 2 P at 2.22 and 2.64 Å (101° apart) and 3 Cs (1 at 3.74, 1 at 3.83 and 1 at 3.90 Å). Se2 has 2 P at 2.30 and 2.36 Å (86° apart) and 3 Cs (1 at 3.82, 1 at 3.89 and 1 at 3.95 Å). Se3 and Se4 have 1 P at 2.16 to 2.17 Å and 5 Cs at 3.65 to 3.91 Å. Se5 has 1 P at 2.16 Å and 4 Cs at 3.70 to 3.91 Å. Se6 has 1 P at 2.13 Å and 3 Cs (1 at 3.78, 1 at 3.97 and 1 at 4.02 Å).", "Formation energy: −0.730 eV per atom, from bcc Cs (space group Im-3m), black P (space group Cmce; measured enthalpies usually start from red P or else from white P, which lies higher) and trigonal Se (space group P3_121).", "Magnetism: no moments survive from a start with parallel spins.", "Band gap (r²SCAN+D4): 1.77 eV, indirect, from Γ to M. The least direct gap is 1.93 eV, at Γ."]}, "run_times": {"this_calculation": ["The learned potential PET-MAD, first guess at the structure, which DFT may not use (44 atoms): 14 s on 4 vCPUs (AMD EPYC).", "r²SCAN+D4 single point, 2 runs (44 atoms): 29 s (24 k-points) and 1.7 min (8 k-points, spin-polarised) on 16 vCPUs.", "r²SCAN+D4 relaxation (44 atoms, 8 k-points, 7 steps): 54 s on 16 vCPUs (Intel Xeon).", "r²SCAN+D4 single point with band energies, 2 runs (44 atoms, 8 k-points): 37 s (bands at 10 k-points) and 1.9 min (bands at 44 k-points) on 16 vCPUs.", "Together these used 91 vCPU-minutes."]}}